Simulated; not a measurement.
{"material": "Hf0.5Zr0.5O2 with P on 12.5% of the cation sites and compensating vacancies on 3.12% of the cation sites, stress-free", "wanted": "its permittivity, stiffness and piezoelectric constants", "series": ["Hf0.5Zr0.5O2 with 4 X on cation sites and 1 cation vacancy, in a cell of 32 formula units, stress-free: the element X changes", "Fluorite oxides with 4 P on cation sites and 1 cation vacancy, in a cell of 32 formula units, stress-free: the host changes"], "method": "Plane-wave PAW DFT in our DFT code, at 0 K, in a neutral periodic cell of 32 formula units, Zr14Hf13P4O64, with a smooth cutoff centred at 570 eV (510 in HSE06). Structures were searched with the learned potential PET-MAD, and relaxed on the forces of r²SCAN+rVV10. The cations are in one fixed quasi-random arrangement. Vacancies and guest anions are on the lowest sites that a search of each stress-free phase found. The search for the tetragonal phase leans against forms in which Hf and Zr lose their eighth bond, so such a form can lie lower. The cell's edges are relaxed and its angles held, but for the monoclinic one. Values in r²SCAN, PBEsol, LDA and HSE06 are each relaxed again in that functional, on its own lattice. Gaps are between the last filled and the first empty level on four k-points that include Γ, after a search for lower electronic states. Optical permittivities and Born charges are by perturbation theory, on k-points that our DFT code refines. The ions' harmonic response, the stiffness and the Berry phases are by finite differences on the k-point (¼, ¼, ¼), and in HSE06 on those four points.", "definitions": "Permittivities are relative and at fixed strain, stiffnesses are at fixed field, and piezoelectric constants are the proper ones. All are those of one domain, with no part from moving walls, hopping defects or a change of phase. Axes 1, 2 and 3 are x, y and z, which lie along or near each cell's a, b and c. In the polar phase a is the long axis, and c points along the polarisation as counted from the fluorite structure. The tetragonal phase has a cell like the fluorite's, and its fourfold axis is that of its largest shift, which is usually a. d33f is along c, with the plane across it clamped. A mean is a third of the trace. The effective polar frequency is that at which one vibration with all the Born charges' strength would give the ions' part of the permittivity. The shifts are means along axis 3, for a field or a strain along it, and linearity is tested only there. Coordinations are Hoppe's effective ones.", "known_errors": ["Mean errors of r²SCAN+rVV10 against measurements at room temperature, with marks that were set beforehand: monoclinic and polar fluorites' static permittivity, 17% on 4 values (mark 25%); bulk yttria-stabilised zirconia's static permittivity, 21% on 4 values (mark 20%) and 44% on 1 change with doping, which misses; doped tetragonal and cubic films' static permittivity, 41% on 6 values (mark 25%), which misses; yttria-stabilised zirconia's optical permittivity, 9% on 1 value (mark 10%).", "For HfO2 and its alloys alone, the sizes were off by these amounts: static permittivity −31 to +145% (8 values).", "For ZrO2 and its alloys alone, the sizes were off by these amounts: static permittivity −11 to +27% (6 values); optical permittivity +9% (1 value).", "Laboratories differ by up to about half on these permittivities. Stiffnesses, piezoelectric constants, strained films and uncompensated vacancies weren't checked against measurements.", "Against denser k-meshes, in one or two doped cells, the semilocal permittivities, stiffnesses and e33 moved by 0.2% at most, and the shears' e by under 2%, but the one k-point splits tetragonal HfO2's two equal principal values by up to 6%.", "In 16 polar cells VASP, along our DFT code's patterns of shifts, differed on average by 2.9% in the ions' part of ε33, 3.7% in e33 and 0.6% in C33.", "In 3 doped hafnias, the standard deviation between two or three quasi-random arrangements was 0 to 2% in the monoclinic phase's mean static permittivity, 1 to 5% in the polar one's, 18 to 39% in the tetragonal one's and 7 to 43% in e33.", "In 5 doped zirconias, the standard deviation between two or three quasi-random arrangements was 0 to 1% in the monoclinic phase's mean static permittivity, 1 to 10% in the polar one's, 2 to 7% in the tetragonal one's and 3 to 32% in e33."], "doubts": ["Some of these results are doubtful; see the notes after them."], "phases": {"polar orthorhombic (Pca2₁)": {"not_found": "It relaxed to a structure nearer to the tetragonal phase. It ended 0.53 Å rms from the pure tetragonal phase, with 15 atoms over 0.7 Å from its sites, and 29% of the way to the antipolar phase."}, "tetragonal (P4₂/nmc)": {"mean_static_permittivity": {"r²SCAN+rVV10": 26.5, "r²SCAN": 28.0, "PBEsol": 28.6, "LDA": 29.7}, "static_permittivity's_principal_values": {"r²SCAN+rVV10": [19.6, 28.2, 31.6], "r²SCAN": [20.1, 30.7, 33.1], "PBEsol": [21.3, 29.6, 35.0], "LDA": [20.7, 28.6, 40.0]}, "mean_optical_permittivity": {"r²SCAN+rVV10": 4.55, "r²SCAN": 4.52, "PBEsol": 4.95, "LDA": 4.96}, "Hill_bulk_and_shear_moduli_GPa": {"r²SCAN+rVV10": [170, 45]}, "gap_eV": {"r²SCAN+rVV10": 4.45, "r²SCAN": 4.48, "PBEsol": 3.95, "LDA": 3.94}, "lattice_constants_A": {"r²SCAN+rVV10": [5.277, 5.026, 5.031], "r²SCAN": [5.311, 5.038, 5.039], "PBEsol": [5.266, 5.024, 5.03], "LDA": [5.196, 4.986, 4.993]}, "share_of_Hf_and_Zr_with_eight_bonds_of_those_that_vacancies_allow": {"r²SCAN+rVV10": 0.41, "r²SCAN": 0.3, "PBEsol": 0.37, "LDA": 0.48}, "no_value": {"HSE06": "It distorted past our own limits for counting it as that phase. It ended 0.45 Å rms from the pure tetragonal phase, with 8 atoms over 0.7 Å from its sites, and 17% of the way to the monoclinic phase."}, "what_explains_them_in_r²SCAN+rVV10": {"volume_per_cation_site_A3": 33.36, "density_g_per_cm3": 7.382, "by_element": {"P": {"coordination": 4.0, "bond_A": 1.557, "bader_charge_e": 3.87, "mean_born_charge_e": 4.1, "shift_against_O_pm_per_MV_per_cm": 0.07}, "Hf": {"coordination": 6.0, "bond_A": 2.11, "bader_charge_e": 2.73, "mean_born_charge_e": 5.22, "shift_against_O_pm_per_MV_per_cm": 1.09}, "Zr": {"coordination": 6.2, "bond_A": 2.122, "bader_charge_e": 2.69, "mean_born_charge_e": 5.28, "shift_against_O_pm_per_MV_per_cm": 1.14}, "O": {"coordination": 2.6, "bond_A": 1.969, "bader_charge_e": -1.39, "mean_born_charge_e": -2.47}}, "largest_shear_stress_that_the_held_shape_leaves_GPa": 2.2, "anions'_mean_tetragonal_shift_along_a_b_c_A": [0.38, 0.01, 0.09], "vacancies'_and_guest_anions'_sites": [{"what": "cation vacancy", "bonded_sites": ["O", "O", "O", "O", "O", "O", "O", "O"], "nearest_dopant_A": 3.6}], "effective_polar_frequency_per_cm": 275, "ions'_part_of_the_permittivity_33": {"linear": 23.5, "between fields of ±1 MV/cm": 23.6}}}, "monoclinic (P2₁/c)": {"mean_static_permittivity": {"r²SCAN+rVV10": 19.5, "r²SCAN": 20.0, "PBEsol": 20.2, "LDA": 19.2, "HSE06": 18.7}, "static_permittivity's_principal_values": {"r²SCAN+rVV10": [16.5, 18.5, 23.5], "r²SCAN": [16.9, 18.8, 24.2], "PBEsol": [17.3, 19.8, 23.6], "LDA": [16.4, 19.2, 22.1], "HSE06": [16.2, 18.0, 22.0]}, "mean_optical_permittivity": {"r²SCAN+rVV10": 4.46, "r²SCAN": 4.44, "PBEsol": 4.84, "LDA": 4.85, "HSE06": 4.15}, "Hill_bulk_and_shear_moduli_GPa": {"r²SCAN+rVV10": [186, 77]}, "gap_eV": {"r²SCAN+rVV10": 3.95, "r²SCAN": 3.93, "PBEsol": 3.46, "LDA": 3.5, "HSE06": 5.11}, "lattice_constants_A": {"r²SCAN+rVV10": [5.326, 5.081, 5.111], "r²SCAN": [5.341, 5.097, 5.124], "PBEsol": [5.318, 5.082, 5.113], "LDA": [5.272, 5.038, 5.072], "HSE06": [5.33, 5.099, 5.119]}, "what_explains_them_in_r²SCAN+rVV10": {"angles_deg": [90.0, 90.0, 97.1], "volume_per_cation_site_A3": 34.31, "density_g_per_cm3": 7.177, "by_element": {"P": {"coordination": 4.6, "bond_A": 1.623, "bader_charge_e": 3.8, "mean_born_charge_e": 4.43, "shift_against_O_pm_per_MV_per_cm": 0.22}, "Hf": {"coordination": 6.5, "bond_A": 2.118, "bader_charge_e": 2.72, "mean_born_charge_e": 5.1, "shift_against_O_pm_per_MV_per_cm": 0.66}, "Zr": {"coordination": 6.2, "bond_A": 2.114, "bader_charge_e": 2.68, "mean_born_charge_e": 5.25, "shift_against_O_pm_per_MV_per_cm": 0.78}, "O": {"coordination": 2.6, "bond_A": 1.979, "bader_charge_e": -1.38, "mean_born_charge_e": -2.46}}, "largest_shear_stress_that_the_held_shape_leaves_GPa": 1.4, "vacancies'_and_guest_anions'_sites": [{"what": "cation vacancy", "bonded_sites": ["O", "O", "O", "O", "O", "O", "O"], "nearest_dopant_A": 3.4}], "effective_polar_frequency_per_cm": 331, "ions'_part_of_the_permittivity_33": {"linear": 16.1, "between fields of ±1 MV/cm": 16.2}}}}, "changes": {"from": "Hf0.5Zr0.5O2, stress-free", "the tetragonal phase's mean static permittivity": {"r²SCAN+rVV10": -33.7, "r²SCAN": -49.3, "PBEsol": -34.8, "LDA": -16.5, "methods_agree_on_the_sign": "yes"}, "the monoclinic phase's mean static permittivity": {"r²SCAN+rVV10": 1.0, "r²SCAN": 1.2, "PBEsol": 0.8, "LDA": 0.7, "HSE06": 0.6, "methods_agree_on_the_sign": "yes"}}, "r²SCAN+rVV10_structure_of_the_tetragonal_phase": {"cell_A": [[10.554, 0.0, 0.0], [0.0, 10.051, 0.0], [0.0, 0.0, 10.063]], "fractional_positions": {"P": "0.0120 0.9940 0.9942; 0.2433 0.5164 0.2476; 0.4852 0.4805 0.5129; 0.5756 0.8076 0.8215", "Hf": "0.9987 0.0068 0.4842; 0.9915 0.2668 0.7421; 0.9905 0.5147 0.4799; 0.9752 0.7684 0.2357; 0.2327 0.2669 0.5014; 0.2265 0.7661 0.4798; 0.5006 0.2603 0.2745; 0.4805 0.2653 0.7650; 0.5064 0.5218 0.9994; 0.5056 0.7238 0.2663; 0.7634 0.0180 0.7533; 0.7280 0.2607 0.9840; 0.7678 0.2401 0.4916", "Zr": "0.9931 0.2349 0.2294; 0.9982 0.5086 0.9982; 0.0137 0.7576 0.7567; 0.2756 0.0074 0.2477; 0.2633 0.0044 0.7372; 0.2422 0.2521 0.0089; 0.2463 0.5043 0.7457; 0.2639 0.7423 0.9863; 0.5031 0.0153 0.0135; 0.4957 0.9869 0.5073; 0.7284 0.9710 0.2483; 0.7534 0.4835 0.2457; 0.7719 0.5273 0.7628; 0.7593 0.7459 0.5246", "O": "0.1659 0.1458 0.1672; 0.0865 0.1678 0.4025; 0.1529 0.1405 0.6465; 0.1037 0.0923 0.9214; 0.0828 0.3550 0.0954; 0.1629 0.4290 0.3460; 0.0907 0.3864 0.5998; 0.1427 0.3550 0.8541; 0.1683 0.6035 0.1437; 0.0695 0.6687 0.3899; 0.1614 0.6429 0.6309; 0.1169 0.6209 0.8866; 0.0741 0.8754 0.0762; 0.1340 0.9033 0.3430; 0.0968 0.8817 0.5991; 0.1867 0.8490 0.8346; 0.4072 0.1517 0.1336; 0.3459 0.1311 0.3966; 0.4261 0.1069 0.6486; 0.3490 0.1200 0.8837; 0.3307 0.4187 0.1703; 0.4081 0.3756 0.4245; 0.3227 0.3354 0.6673; 0.3970 0.3634 0.9210; 0.4136 0.6706 0.0998; 0.3162 0.6200 0.3331; 0.3944 0.5681 0.5919; 0.3573 0.6032 0.8736; 0.3246 0.9161 0.0796; 0.3843 0.8610 0.3612; 0.3419 0.8806 0.5988; 0.4443 0.8580 0.8682; 0.6677 0.1091 0.1045; 0.5801 0.0976 0.3563; 0.6680 0.0984 0.5967; 0.5999 0.1388 0.8640; 0.5842 0.3639 0.1164; 0.6635 0.3392 0.3585; 0.5638 0.3841 0.6037; 0.6368 0.4051 0.8669; 0.6330 0.6083 0.1541; 0.5546 0.5674 0.4084; 0.6723 0.6128 0.6262; 0.5994 0.6632 0.8624; 0.5615 0.8884 0.1601; 0.6321 0.8432 0.4013; 0.5967 0.8516 0.6747; 0.6701 0.8975 0.8985; 0.9336 0.0757 0.0952; 0.8482 0.1172 0.3507; 0.9072 0.1247 0.6159; 0.8452 0.1638 0.8533; 0.8385 0.3395 0.1273; 0.9096 0.3667 0.3715; 0.8419 0.3695 0.6307; 0.8947 0.3932 0.8760; 0.9174 0.5895 0.1573; 0.8233 0.6086 0.3898; 0.9168 0.6257 0.6289; 0.8781 0.6496 0.8756; 0.8215 0.8371 0.1518; 0.8872 0.8710 0.3907; 0.8531 0.8694 0.6552; 0.9368 0.9256 0.8820"}}, "notes_on_the_results": {"doubts": ["In every method the tetragonal cell has distorted with the cell's own period, and only 30 to 48% of the Hf and Zr that could have eight bonds keep them. That can halve its permittivity."]}, "run_times": ["one phase's search with PET-MAD, and its r²SCAN+rVV10 relaxations in our DFT code, 6 runs (95 atoms): 548 to 1,270 s each on 8 vCPUs (AMD EPYC).", "r²SCAN+rVV10 relaxations and responses to fields and strains, for 2 phases, in our DFT code (95 atoms): 2,145 s on 16 vCPUs (AMD EPYC).", "the phases relaxed again in r²SCAN, in our DFT code, with steps from PET-MAD (95 atoms): 130 s on 8 vCPUs (AMD EPYC).", "r²SCAN relaxations and responses to fields and strains, for 2 phases, in our DFT code (95 atoms): 713 s on 16 vCPUs (AMD EPYC).", "the phases relaxed again in PBEsol, in our DFT code, with steps from PET-MAD (95 atoms): 156 s on 8 vCPUs (AMD EPYC).", "PBEsol relaxations and responses to fields and strains, for 2 phases, in our DFT code (95 atoms): 677 s on 16 vCPUs (AMD EPYC).", "the phases relaxed again in LDA, in our DFT code, with steps from PET-MAD (95 atoms): 121 s on 8 vCPUs (AMD EPYC).", "LDA relaxations and responses to fields and strains, for 2 phases, in our DFT code (95 atoms): 612 s on 16 vCPUs (AMD EPYC).", "HSE06 relaxations and responses to fields and strains, for 2 phases, in our DFT code (95 atoms): 222 s on one H200."]}